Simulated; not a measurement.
{"material": "amorphous Zr₀.₉Hf₀.₁O₂ on monolayer MoTe₂", "family": "amorphous insulators on monolayer channels", "design": {"channel": "MoTe2", "host": "Zr", "guest": "Hf", "share": 0.1, "nitrogen": 0}, "what": "band alignment of amorphous Zr₀.₉Hf₀.₁O₂ and monolayer MoTe₂, as the mean of 16 stacks", "method": "A stack is periodic, with one perfect trigonal prismatic sheet of 12 formula units between the two faces of a film of the insulator. The film was melted and quenched alone by the learned potential PET-MAD, with every mass set to 25 u, and four hydrogens on each face, which extra anions balance (two H₂O in an oxide). Restraints kept it within 21 Å, the anions apart, and each hydrogen on an anion near its face. That potential, with D3's dispersion, laid the sheet on the film and set the stack's height. Then r²SCAN+rVV10 relaxed its atoms for up to about eight steps at Γ, and r²SCAN at one other k-point lined up the sheet and the film's middle by the potentials at their atoms. The insulator's edges are medians over 6 cells of the glass alone, which PET-MAD quenched and r²SCAN relaxed. They are from PBE0 with 1/ε∞ of exact exchange, in one snapshot of PET-MAD's zero-point and 300 K vibrations. The sheet is cut from the 2H crystal, as r²SCAN+rVV10 relaxes that. Its edges are the free sheet's in HSE06, each moved as spin–orbit coupling moves r²SCAN's. The code is our DFT code, but for the crystal, the spin–orbit shifts and the glass's ε∞, which are VASP's. The optical permittivity is from r²SCAN in VASP.", "check_against_measurements": {"summary": "This method failed its check, against 20 barriers for holes by photoemission on MoS₂ and WS₂ of one or more layers. A change of insulator was 1.31 eV off (root mean square), where 0.5 was allowed and predicting no change gives 1.28. The values were 1.0 eV off, and the worst, one each of TiO₂ and ZnO, 2.5 eV. Three changes of channel on silica were 0.95 eV off, against 0.57. Six conduction edges by internal photoemission were from 0.4 eV too low to 1.4 eV too high. These figures are from before hydrogen was tethered to the anions in the melt. The channel's gap, which the barrier for electrons subtracts, is unchecked, as are the density, the permittivity and the bonds.", "properties": {}}, "caveats": ["The barriers rest on the dipoles of the film's faces, which the potential and the assumed amount of hydrogen set, and the standard errors leave that out. The potential feels no long-range field, and nothing keeps a film unpolarised. So a stack's barriers are for the film's middle, between faces whose own can differ by 2 eV. An insulator that is grown on a sheet may meet it quite differently, and its screening of the sheet's gap isn't included.", "A stack has a gap if r²SCAN gives it over 0.3 eV at its one k-point. The others are averaged in, and the mean is unsound if they are the majority.", "By our own rule, a cell is partly crystallised if its cations' strongest Bragg peak is over half a perfect crystal's. Glassy ones have 0.15 to 0.4 of it, and some lie between.", "The hybrid's gaps of these glasses can miss those of real films by about 2 eV either way. Silica's is 9.9 eV against a measured 8.9 (Afanas'ev and Stesmans, 2000).", "The quick quench leaves defects in some films, such as molecules of water, or silicon with under four anions."], "percent_of_stacks_with_a_gap": 100.0, "channel_gap_ev": 1.373, "values": {"electron_barrier_ev": 1.371, "hole_barrier_ev": 2.832, "insulator_gap_ev": 5.576, "density_g_cm3": 5.627, "optical_permittivity": 4.476}, "standard_errors_of_sampling": {"electron_barrier_ev": 0.132, "hole_barrier_ev": 0.084, "insulator_gap_ev": 0.116, "density_g_cm3": 0.058, "optical_permittivity": 0.028}, "standard_deviation_between_stacks_ev": 0.309, "with_the_glass_edges_from": {"r2scan": {"electron_barrier_ev": 0.88, "hole_barrier_ev": 2.041}, "hse06": {"electron_barrier_ev": 1.245, "hole_barrier_ev": 2.758}, "dielectric_dependent_pbe0_at_rest": {"electron_barrier_ev": 1.535, "hole_barrier_ev": 2.99}}, "partly_crystallised_but_counted_with_the_rest": {"stacks": "0 of 16", "cells_of_the_glass": "1 of 6"}, "estimate_for_four_sheets": {"how": "No such stack was calculated. Four free sheets' edges are placed by the potentials at their outermost sheet's atoms, in the monolayer's line-up. They are from a 6×6 k-mesh, which can widen the gap by about 0.1 eV.", "electron_barrier_ev": 1.391, "hole_barrier_ev": 2.825, "channel_gap_ev": 1.36}, "definitions": "The barrier for holes is the channel's valence edge less the insulator's, and that for electrons is the insulator's conduction edge less the channel's. By our own rule, the glass's valence edge passes over one filled level for every 20 anions, which in oxides usually puts it 0.2 to 0.7 eV under the highest, and with nitrogen can put it further. Its conduction edge passes over up to as many empty levels that are spread over fewer than ten atoms.", "run_times": ["r²SCAN and HSE06 on the channel in our DFT code, 2 runs (3 to 12 atoms): 17 to 235 s each on 16 vCPUs (AMD EPYC, Intel Xeon).", "melt, quench and vibrations of the glass with PET-MAD, 6 runs (99 atoms): 2,124 to 2,845 s each on 4 vCPUs (AMD EPYC).", "r²SCAN relaxation of the glass in our DFT code, 6 runs (99 atoms): 138 to 307 s each on 16 vCPUs (AMD EPYC).", "levels of the glass in our DFT code, once with HSE06 and twice with dielectric-dependent PBE0, 6 runs (99 atoms): 221 to 571 s each on 16 vCPUs (AMD EPYC, Intel Xeon).", "melt and quench of the film with PET-MAD, 16 runs (150 atoms): 2,402 to 4,695 s each on 4 vCPUs (AMD EPYC).", "relaxation of the sheet on the film with PET-MAD and D3, 16 runs (186 atoms): 472 to 1,298 s each on 4 vCPUs (AMD EPYC).", "r²SCAN+rVV10 relaxation of the stack in our DFT code, 16 runs (186 atoms): 109 to 322 s each on 16 vCPUs (AMD EPYC, Intel Xeon)."]}